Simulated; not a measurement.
{"material": "amorphous SiO₂/largely crystalline HfO₂ with an oxide layer of Te", "family": "dipole layers between amorphous silica and largely crystalline hafnia", "design": {"dopant": "Te", "codopant": null, "share": 50}, "added_cations_1e14_per_cm2": {"Te": 7.26}, "method": "Learned potentials made this structure. NEP89 quenched the two films, and PET-MAD relaxed them, and then, with every mass set to 25 u, melted the middle of the stack at 5000 K, held it at 3200 K for 4.5 ps, cooled it to 1400 K in 9 ps and then to 100 K, and relaxed it. r²SCAN at 500 eV (PAW, Γ point, dipole correction) then relaxed it for up to 12 steps, towards 0.12 eV/Å. Atoms tagged 0 stayed where the potentials put them, and those tagged 2 moved as one body. The undoped stacks' and crystalline oxides' values were calculated beforehand in the DFT code, with the same PAW files. A threshold shift is the vacuum step of a blank, which is the same stack with a layer of HfO₂, less this stack's.", "check_against_measurements": "This method missed its check: for six elements, differences between mean shifts were 0.32 V off, where 0.25 was allowed and predicting no change gives 0.44. That supports a large change's direction, and not its size. The other quantities are unchecked. No measured shift was compared for Te.", "limits": "There is no silicon channel, gate metal or fixed charge, and the layer was put at the interface by hand. The potentials have no explicit long-range electrostatics. PET-MAD's energies favour large dipoles more than r²SCAN's do, so it probably exaggerates differences between layers. The slab's free faces can set its gap. The melt's height is fixed by an assumed volume for each oxide, which the added thickness mostly repeats.", "note": "This is one small glass. Its step scatters from glass to glass by 0.6 to 1.2 V, depending on the layer, so only the mean of many is a prediction. A state's shares are as the DFT code divides it among the atoms, and another division would give other shares.", "zero_of_the_shifts": "The blank only adds HfO₂ to HfO₂, which should shift nothing, yet its vacuum step lies 0.26 ± 0.05 V from that of the stack with no layer, for an unknown cause. So the zero of these shifts is unsure by about that much, and those from the blank were mostly more negative than the measured ones.", "threshold_shift_of_all_cells_V": {"mean": -0.907, "standard_error": 0.072, "cells": 128, "mean_from_the_stack_with_no_layer": -0.642}, "r2SCAN": {"vacuum_step_hafnia_less_silica_eV": -0.315, "slab_gap_eV": 2.987, "highest_filled_state_shares": {"Si": 0.0, "O": 0.96, "Hf": 0.04, "Te": 0.0}, "lowest_empty_state_shares": {"Si": 0.02, "O": 0.45, "Hf": 0.03, "Te": 0.51}, "threshold_shift_V": -1.617, "largest_force_left_eV_per_angstrom": 0.082, "dopants": {"Te": {"effective_coordination_number": 3.11, "oxygen_bond_angstrom": 1.911, "share_of_its_oxygens_on_Si": 0.21, "share_of_its_oxygens_on_Hf": 0.67}}, "Si_O_Si_bridges": 45, "oxygens_on_one_Si": 6, "O_O_bonds": 0}, "structure_from_the_learned_potentials": {"cell_angstrom": [10.5, 10.5, 30.0], "elements": "Si O O O O Si Si O O O Si O Si O O Si Si O Si Si O O O O O O O Si O O Si O O O O O O O Si O Si Si O O Si O Si O O O O Si O O O O Si O O O Si O O Si O O Si O O Si Si Si O Hf Hf O O O O O O O O Hf O Hf O O O O O Hf O Hf O Hf O O O O O Hf Hf O O Hf Hf O O O O O Hf Hf O O O O Hf Hf O O O O Hf Hf O O O O Hf Hf O O Hf Hf O Hf Hf O O O Hf O O O O Te O O O Te O O O O Te O O O O O Te O Te Te Te Te", "tags": "000001011011011100101010101100101100001101100101011011011110000110100100221222121111112221212121122121112212111222111122122112111222222112212211111111111111111111111111", "positions_angstrom": [[2.89, 8.423, 5.774], [7.888, 6.806, 6.122], [8.286, 2.009, 7.1], [9.665, 8.575, 5.626], [4.387, 8.602, 5.198], [9.085, 1.169, 12.565], [6.776, 9.222, 8.655], [4.07, 3.384, 9.83], [0.237, 4.765, 13.079], [8.072, 8.752, 7.791], [0.325, 9.36, 13.547], [10.238, 5.817, 10.666], [1.938, 3.24, 6.841], [7.213, 10.493, 9.554], [9.461, 3.495, 9.902], [9.045, 5.1, 9.84], [1.843, 8.073, 8.315], [3.144, 2.26, 6.361], [7.04, 7.136, 10.907], [1.388, 6.0, 6.316], [6.058, 2.048, 10.541], [4.971, 0.527, 5.609], [0.976, 9.305, 12.074], [1.742, 9.541, 5.416], [1.006, 3.317, 15.114], [8.966, 5.626, 8.31], [7.646, 5.66, 10.555], [10.182, 3.694, 14.215], [0.643, 9.047, 7.774], [0.4, 2.81, 6.537], [10.376, 2.101, 10.01], [2.182, 4.626, 6.078], [3.452, 8.591, 12.118], [5.722, 7.289, 11.875], [7.006, 9.18, 5.363], [5.868, 2.868, 6.053], [1.496, 6.551, 7.847], [10.315, 5.756, 6.018], [2.026, 8.213, 11.509], [6.536, 7.915, 9.588], [8.16, 8.385, 6.197], [6.587, 0.566, 10.945], [7.538, 0.784, 12.229], [10.125, 0.452, 6.146], [8.85, 5.644, 6.687], [1.441, 2.27, 10.487], [0.329, 9.528, 6.236], [2.066, 8.198, 9.894], [4.987, 1.571, 8.112], [9.557, 2.514, 13.283], [1.605, 6.814, 12.174], [9.874, 1.693, 7.118], [9.746, 1.124, 11.102], [5.438, 9.975, 11.256], [2.157, 7.042, 5.338], [5.546, 9.123, 13.707], [5.024, 8.748, 12.23], [2.085, 4.646, 10.98], [1.852, 6.346, 19.317], [5.635, 9.435, 7.528], [4.702, 1.822, 6.52], [6.578, 3.609, 8.414], [3.113, 8.473, 7.391], [0.879, 5.445, 11.758], [9.609, 10.433, 13.488], [1.97, 3.516, 8.426], [2.44, 3.452, 9.952], [10.328, 1.296, 8.603], [8.047, 4.34, 6.223], [5.423, 2.701, 9.202], [7.188, 3.207, 6.945], [5.518, 9.542, 5.915], [3.474, 2.102, 22.974], [10.473, 0.632, 24.367], [3.382, 7.56, 20.349], [6.97, 2.101, 22.978], [5.219, 4.589, 24.744], [5.225, 7.03, 24.795], [10.328, 8.278, 19.056], [5.226, 9.838, 24.74], [7.081, 6.15, 20.355], [9.894, 5.621, 20.019], [8.809, 8.53, 21.196], [3.452, 0.936, 20.767], [9.44, 1.612, 15.902], [0.024, 9.524, 20.642], [10.471, 4.629, 22.787], [10.468, 7.353, 22.982], [10.479, 9.88, 22.783], [5.324, 1.466, 21.196], [1.726, 9.836, 24.738], [5.105, 9.473, 18.19], [3.471, 4.63, 22.788], [5.073, 2.757, 17.791], [10.472, 2.104, 22.981], [6.831, 4.763, 15.01], [9.174, 0.618, 20.504], [3.472, 7.35, 22.984], [8.72, 4.589, 24.742], [7.965, 1.15, 17.926], [6.976, 7.349, 22.975], [8.134, 4.616, 19.861], [8.587, 3.08, 17.153], [1.655, 3.326, 20.986], [1.726, 1.777, 24.79], [3.474, 0.631, 24.365], [2.751, 4.374, 19.558], [8.718, 7.033, 24.802], [4.834, 4.434, 14.485], [5.154, 8.167, 21.172], [5.171, 0.85, 17.451], [3.478, 9.875, 22.783], [6.972, 5.883, 24.371], [8.72, 3.219, 23.269], [3.664, 2.466, 19.37], [6.934, 3.645, 13.275], [2.975, 9.644, 17.038], [8.245, 4.962, 17.907], [6.971, 0.634, 24.369], [8.721, 8.469, 23.266], [9.758, 2.973, 18.814], [1.719, 4.585, 24.743], [8.726, 9.842, 24.735], [1.715, 8.443, 21.156], [7.142, 1.329, 20.385], [1.721, 8.466, 23.266], [8.618, 3.051, 21.158], [1.311, 0.694, 20.494], [6.711, 2.99, 19.238], [5.22, 1.782, 24.797], [5.221, 3.221, 23.269], [5.225, 8.467, 23.268], [1.716, 7.028, 24.796], [6.972, 9.879, 22.786], [10.467, 5.881, 24.372], [7.017, 8.121, 20.48], [4.085, 4.643, 17.827], [1.723, 3.219, 23.267], [3.469, 5.881, 24.374], [6.69, 7.927, 18.441], [8.72, 1.782, 24.796], [6.973, 4.627, 22.787], [10.441, 2.263, 20.503], [4.23, 7.509, 18.394], [8.99, 4.158, 15.266], [7.772, 6.277, 13.95], [4.837, 1.642, 13.378], [0.124, 6.502, 18.539], [3.711, 9.814, 19.722], [0.125, 10.118, 17.222], [5.996, 6.217, 16.217], [2.499, 4.203, 16.169], [8.182, 7.989, 11.773], [10.015, 7.964, 13.913], [6.621, 3.333, 16.487], [1.416, 9.69, 14.678], [1.685, 0.245, 16.336], [1.521, 4.137, 17.803], [3.951, 5.66, 20.407], [7.106, 0.598, 15.137], [5.748, 9.084, 16.302], [6.564, 10.059, 19.635], [8.618, 0.049, 16.541], [3.464, 2.607, 16.356], [5.096, 3.397, 12.877], [5.301, 0.016, 15.138], [5.715, 6.201, 18.073], [8.085, 8.065, 13.718]]}, "structure_after_r2SCAN": {"cell_angstrom": [10.5, 10.5, 30.0], "elements": "Si O O O O Si Si O O O Si O Si O O Si Si O Si Si O O O O O O O Si O O Si O O O O O O O Si O Si Si O O Si O Si O O O O Si O O O O Si O O O Si O O Si O O Si O O Si Si Si O Hf Hf O O O O O O O O Hf O Hf O O O O O Hf O Hf O Hf O O O O O Hf Hf O O Hf Hf O O O O O Hf Hf O O O O Hf Hf O O O O Hf Hf O O O O Hf Hf O O Hf Hf O Hf Hf O O O Hf O O O O Te O O O Te O O O O Te O O O O O Te O Te Te Te Te", "tags": "000001011011011100101010101100101100001101100101011011011110000110100100221222121111112221212121122121112212111222111122122112111222222112212211111111111111111111111111", "positions_angstrom": [[2.89, 8.423, 5.774], [7.888, 6.806, 6.122], [8.286, 2.009, 7.1], [9.665, 8.575, 5.626], [4.387, 8.602, 5.198], [9.083, 1.138, 12.543], [6.776, 9.222, 8.655], [4.074, 3.39, 9.812], [0.213, 4.749, 13.047], [8.072, 8.752, 7.791], [0.339, 9.328, 13.5], [10.25, 5.84, 10.651], [1.938, 3.24, 6.841], [7.211, 10.493, 9.545], [9.488, 3.5, 9.902], [9.06, 5.102, 9.842], [1.843, 8.073, 8.315], [3.144, 2.26, 6.361], [7.028, 7.114, 10.898], [1.388, 6.0, 6.316], [6.047, 2.026, 10.533], [4.971, 0.527, 5.609], [0.962, 9.275, 12.014], [1.742, 9.541, 5.416], [1.02, 3.252, 15.018], [8.966, 5.626, 8.31], [7.654, 5.646, 10.542], [10.18, 3.652, 14.176], [0.643, 9.047, 7.774], [0.4, 2.81, 6.537], [10.385, 2.095, 10.013], [2.182, 4.626, 6.078], [3.45, 8.596, 12.126], [5.668, 7.225, 11.805], [7.006, 9.18, 5.363], [5.868, 2.868, 6.053], [1.496, 6.551, 7.847], [10.315, 5.756, 6.018], [2.04, 8.192, 11.501], [6.555, 7.905, 9.572], [8.16, 8.385, 6.197], [6.577, 0.544, 10.942], [7.542, 0.75, 12.21], [10.125, 0.452, 6.146], [8.85, 5.644, 6.687], [1.456, 2.252, 10.478], [0.329, 9.528, 6.236], [2.096, 8.171, 9.886], [4.987, 1.571, 8.112], [9.53, 2.501, 13.23], [1.635, 6.792, 12.175], [9.874, 1.693, 7.118], [9.751, 1.098, 11.081], [5.435, 9.942, 11.234], [2.157, 7.042, 5.338], [5.623, 9.042, 13.658], [5.03, 8.701, 12.202], [2.074, 4.638, 10.965], [1.797, 6.242, 19.137], [5.635, 9.435, 7.528], [4.702, 1.822, 6.52], [6.578, 3.609, 8.414], [3.113, 8.473, 7.391], [0.877, 5.442, 11.751], [9.633, 10.412, 13.465], [1.97, 3.516, 8.426], [2.442, 3.444, 9.95], [10.328, 1.296, 8.603], [8.047, 4.34, 6.223], [5.426, 2.698, 9.203], [7.188, 3.207, 6.945], [5.518, 9.542, 5.915], [3.4, 1.901, 22.888], [10.399, 0.431, 24.282], [3.301, 7.434, 20.257], [6.895, 1.901, 22.893], [5.144, 4.388, 24.658], [5.15, 6.83, 24.709], [10.249, 8.148, 18.95], [5.151, 9.638, 24.654], [7.069, 6.034, 20.267], [9.875, 5.48, 19.918], [8.753, 8.355, 21.114], [3.351, 0.869, 20.68], [9.482, 1.516, 15.833], [-0.054, 9.364, 20.565], [10.396, 4.429, 22.701], [10.394, 7.152, 22.896], [10.404, 9.68, 22.697], [5.227, 1.396, 21.134], [1.652, 9.635, 24.652], [5.064, 9.392, 18.138], [3.397, 4.43, 22.703], [5.043, 2.661, 17.703], [10.397, 1.904, 22.895], [6.826, 4.713, 14.993], [9.096, 0.464, 20.462], [3.398, 7.15, 22.899], [8.645, 4.388, 24.657], [7.97, 0.992, 17.819], [6.902, 7.148, 22.89], [8.098, 4.487, 19.792], [8.575, 2.937, 17.094], [1.627, 3.121, 20.89], [1.652, 1.577, 24.705], [3.4, 0.431, 24.28], [2.666, 4.236, 19.462], [8.643, 6.833, 24.716], [4.823, 4.404, 14.472], [5.071, 8.004, 21.077], [5.125, 0.76, 17.337], [3.404, 9.675, 22.698], [6.898, 5.682, 24.285], [8.646, 3.018, 23.184], [3.625, 2.36, 19.258], [6.898, 3.693, 13.189], [2.992, 9.493, 16.937], [8.205, 4.818, 17.84], [6.896, 0.433, 24.284], [8.647, 8.268, 23.181], [9.724, 2.828, 18.764], [1.645, 4.385, 24.657], [8.651, 9.641, 24.649], [1.632, 8.271, 21.062], [7.07, 1.224, 20.39], [1.647, 8.266, 23.181], [8.538, 2.896, 21.08], [1.23, 0.525, 20.399], [6.661, 2.837, 19.16], [5.145, 1.582, 24.711], [5.146, 3.021, 23.183], [5.15, 8.266, 23.182], [1.641, 6.827, 24.711], [6.898, 9.678, 22.7], [10.393, 5.681, 24.287], [6.947, 8.001, 20.431], [4.017, 4.532, 17.734], [1.648, 3.019, 23.181], [3.394, 5.68, 24.288], [6.625, 7.822, 18.394], [8.645, 1.581, 24.71], [6.899, 4.426, 22.702], [10.371, 2.092, 20.454], [4.183, 7.408, 18.292], [8.991, 4.093, 15.234], [7.793, 6.25, 13.957], [4.897, 1.635, 13.355], [0.049, 6.384, 18.432], [3.665, 9.745, 19.644], [0.148, 9.956, 17.068], [5.974, 6.166, 16.174], [2.492, 4.127, 16.1], [8.125, 7.975, 11.804], [10.028, 7.936, 13.864], [6.604, 3.244, 16.416], [1.475, 9.644, 14.591], [1.72, 0.132, 16.279], [1.473, 3.981, 17.693], [3.845, 5.53, 20.314], [7.123, 0.561, 15.069], [5.807, 9.031, 16.252], [6.49, 9.964, 19.6], [8.643, -0.053, 16.418], [3.461, 2.537, 16.225], [5.062, 3.39, 12.867], [5.344, -0.057, 15.098], [5.656, 6.122, 18.013], [8.099, 8.027, 13.743]]}, "run_times": ["melt and quench of 2 cells with the learned potential PET-MAD, 64 runs (168 atoms): 2,813 to 6,024 s each on 4 vCPUs (AMD EPYC, Intel Xeon).", "r²SCAN relaxation, 128 runs (168 atoms): 122 to 810 s each on 16 vCPUs (AMD EPYC, Intel Xeon).", "HSE06 single point, 4 runs (168 atoms): 427 to 714 s each on 16 vCPUs (AMD EPYC, Intel Xeon)."]}